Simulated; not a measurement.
{"formula": "La4Bi2S9", "space_group": "Pnma", "property": "point defect", "of": {"defect": "Bi vacancy", "site": ["Bi", "4c", 0.4344, 0.25, 0.4445]}, "method": {"name": "HSE06 supercell at one k-point, with the atoms held where r²SCAN+rVV10 left them after a search in PBEsol, and corrected for its size", "program": "VASP 6.6.1, with our DFT code for the band gap and the permittivities, and pydefect 0.10.1 for the correction"}, "notes": ["Charges from +1 to −3 were calculated, in a supercell of 180 atoms whose images lie 12.1 Å apart. There, at one mean-value k-point, away from Γ, VASP relaxed 36 defect structures with PBEsol, and then, with r²SCAN+rVV10, the best at each charge that the defect held. A relaxation stops, often at its first step in the second functional, once it is predicted to gain under 4 meV more in the first or 8 meV in the second, and that gain is counted. One that runs out of steps may have up to 50 meV left. The size correction (after Kumagai and Oba) uses a static permittivity of 23 to 30 by axis. Of two sites it is on the one that is lowest at a charge of −3, by 0.44 eV in PBEsol. Its other charges were started only there, and on another site its levels may differ.", "Only the nearest neighbours are listed, so longer bonds may be left out."], "caution": "Some of these results are doubtful; see the notes after them.", "structure": {"cell": {"a": 28.467, "b": 4.025, "c": 12.907}, "sites": [["La", "4c", 0.0509, 0.25, 0.2444], ["La", "4c", 0.1866, 0.25, 0.1124], ["La", "4c", 0.3075, 0.25, 0.9319], ["La", "4c", 0.3206, 0.25, 0.2674], ["Bi", "4c", 0.0606, 0.25, 0.5742], ["Bi", "4c", 0.4344, 0.25, 0.4445], ["S", "4c", 0.1341, 0.25, 0.9013], ["S", "4c", 0.1453, 0.25, 0.322], ["S", "4c", 0.1574, 0.25, 0.598], ["S", "4c", 0.2558, 0.25, 0.7358], ["S", "4c", 0.2687, 0.25, 0.469], ["S", "4c", 0.3881, 0.25, 0.6286], ["S", "4c", 0.4396, 0.25, 0.2115], ["S", "4c", 0.4602, 0.25, 0.9049], ["S", "4c", 0.4987, 0.25, 0.6119]], "relaxed_in": "r²SCAN+rVV10", "starting_structure": "a calculated one from the Materials Project"}, "values": {"host_band_gap_eV": 1.71, "stable_charges": null, "transition_levels": [{"charges": "+1/-1", "above_valence_band_eV": null, "below_conduction_band_eV": null}, {"charges": "-1/-3", "above_valence_band_eV": 1.04, "below_conduction_band_eV": 0.67}]}, "ground_state": {"method": "r²SCAN+rVV10", "program": "our DFT code", "energy_above_hull_meV_per_atom": 13, "magnetic_order": "none"}, "notes_on_the_results": {"notes": ["VASP then ran HSE06 on five of the defect's structures and on the perfect cell, with the atoms held. Those are the states that were stable in r²SCAN or might become so, and the hybrid hasn't tested any other charge. The valence-band top is the perfect cell's highest level, moved by r²SCAN's step from its k-point to the true top, and the gap of 1.7 eV is HSE06's by our DFT code. These values leave out spin–orbit coupling, which narrows the ground state's gap by 0.03 eV.", "As the Fermi level rises through the gap, the defect's charge seems to go from +1 to −1, then −3. (+1/−1) isn't settled: at a charge of 0, its hole might trap itself in so polar a crystal, and no distortion that would trap it was calculated. Whatever that state's energy, the charges +1 and −1 cross 0.80 eV above the valence-band top and 0.91 eV below the conduction-band bottom, so the acceptor level is at least that deep. The charge of +1 may not be stable at all, since the state at a charge of 0 may lie lower. (−1/−3) lies 1.04 eV above the valence-band top and 0.67 eV below the conduction-band bottom. It takes more than one electron at once (negative U), and there the charge −2 lies 0.34 eV higher.", "Counting from the valence-band top, the study from r²SCAN+rVV10's energies, in the same gap, has (+1/−1) unsettled at 0.70 eV; (−1/−3) at 0.96 eV.", "At a charge of −3, its 7 nearest S (at first 2.72 to 3.01 Å away) move about 0.05 Å outwards. At a charge of −1, its 7 nearest S (at first 2.72 to 3.01 Å away) move by up to 0.1 Å outwards and 0.4 Å inwards, and two S have formed a bond of 2.10 Å. At a charge of +1, one S atom nearby moves 2.8 Å, into the empty site, and then has 2 S at 2.10 Å.", "At a charge of −1 or above, the vacancy's holes can bond the anions around it in many ways. So further starting structures brought those anions together, or moved one towards the empty site. The most promising new structures, if any, were also relaxed in r²SCAN+rVV10, and count where it finds them clearly lower. A still lower one isn't ruled out. Much of the conduction-band bottom lies on La, whose 4f levels r²SCAN+rVV10 misplaces, so the defect's levels are less sure than usual.", "The remaining notes are on the crystal's structure and ground state.", "Spin–orbit coupling narrows the gap in r²SCAN+rVV10 little, if at all. In our tests on such compounds of Pb, Bi or Po, that gap was typically 20 to 30% narrower than HSE06's, which may itself be too wide."], "on_the_method": {"known_error": "This sort of defect wasn't checked systematically, but donors' levels deeper than 0.1 eV were 0.3 eV from measured ones on average, and anion vacancies' 0.5 eV."}}, "run_times": {"this_property": ["Our DFT code, r²SCAN single point, 2 runs (60 atoms): 23 s (10 k-points) and 47 s (28 k-points) on 16 vCPUs (AMD EPYC).", "Our DFT code, r²SCAN single point with band energies, 2 runs (60 atoms, 10 k-points): 35 s (bands at 9 k-points) and 99 s (bands at 40 k-points) on 16 vCPUs (AMD EPYC).", "Our DFT code, HSE06 single point (60 atoms, 6 k-points): 12 min on 32 vCPUs (AMD EPYC).", "Our DFT code, r²SCAN single point with band energies (60 atoms, 21 k-points, bands at 4 k-points): 21 s on 16 vCPUs (AMD EPYC).", "Our DFT code, r²SCAN DFPT Γ-point phonons, permittivity and Born charges with their ground state (60 atoms, 16 k-points, further k-points of its own for the field's response): 15 min on 16 vCPUs (AMD EPYC).", "pydefect, finite-size charge corrections, 51 runs: 2 to 19 s each on 4 vCPUs, summing to 3.5 min.", "Its runs, timed or not, include those on the perfect crystal, and the semilocal search for the defect's structures."]}}